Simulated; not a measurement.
{"formula": "SrMgP3O2N5", "space_group": "P2_1/c", "property": "point defect", "of": {"defect": "F on O's site", "site": ["O", "4e", 0.2788, 0.55, 0.4502]}, "method": {"name": "r²SCAN supercell at one k-point, searched from several starting structures in PBEsol, relaxed in VASP, given its energies by single points in our DFT code, corrected for its size, and set against HSE06's band edges", "program": "VASP 6.6.1 for the supercells' structures, with our DFT code for their energies, our DFT code for the band edges and the permittivity, and pydefect 0.10.1 for the correction", "known_error": "Twenty donors' levels were 0.15 eV from measured ones on average, but the seven deeper than 0.1 eV were 0.4 off and the worst 1.4; formation energies were 0.5 eV off for Schottky and Frenkel pairs, nearly all in halides, and a like calculation of neutral oxygen vacancies was 0.8 eV off. All those tests but the oxygen vacancies' had VASP's energies for the supercells, and not our DFT code's. The cells weren't relaxed again in our DFT code, which would usually change the energies only slightly. A capture's relaxation and emission peak are more sensitive to that."}, "notes": ["Charges from +1 to −1 were calculated, in a supercell of 96 atoms whose images lie 9.6 Å apart. There, at one mean-value k-point, away from Γ, VASP relaxed twelve defect structures with PBEsol, and then, with r²SCAN, the best at each charge that the defect held. A relaxation stops, often at its first step in the second functional, once it is predicted to gain under 4 meV more in the first or 8 meV in the second, and that gain is counted. One that runs out of steps may have up to 50 meV left. The size correction (after Kumagai and Oba) uses a static permittivity of 9.3 to 10.6 by axis. Of two sites it is on the one that is lowest at a charge of +1, by 0.20 eV in PBEsol. Its other charges were started only there, and on another site its levels may differ.", "The remaining notes are on the crystal's structure and ground state.", "The gap in r²SCAN is typically 20 to 30% too narrow, by our tests."], "caution": "Some of these results are doubtful; see the notes after them.", "values": {"host_band_gap_eV": 5.62, "stable_charges": [1, -1], "transition_levels": [{"charges": "+1/-1", "above_valence_band_eV": 2.91, "below_conduction_band_eV": 2.71}], "formation_energy_with_fermi_level_at_valence_band_top_eV": {"+1": -0.8, "0": 2.25, "-1": 5.02}, "formation_energy_with_fermi_level_in_mid_gap_eV": 2.01, "growth_for_these_energies": {"favours_the_defect": "most", "chemical_potentials_from_elements_at_0_K_eV": {"F": -4.71, "O": -4.07}, "in_equilibrium_with": ["N₂ gas at 1000 K and 1 bar", "solid Mg₄P₆ON₁₂ (structure by analogy)", "solid MgF₂ from the Materials Project", "solid SrF₂ from the Materials Project", "solid SrP₇ (structure by analogy)"]}, "capture_of_a_carrier": {"charge_before": 0, "captures": "electron", "zero_phonon_line_eV": 2.84, "relaxation_energy_eV": 1.39, "mean_phonon_energy_meV": 82, "huang_rhys_factor": 16.8, "classical_barrier_to_nonradiative_capture_eV": 0.38, "emission_peak_if_radiative_eV": 1.45, "emission_width_at_300_K_eV": 0.83}}, "structure": {"cell": {"a": 6.942, "b": 6.622, "c": 13.954, "beta": 118.42}, "sites": [["Sr", "4e", 0.0188, 0.2457, 0.3935], ["Mg", "4e", 0.4797, 0.0065, 0.115], ["P", "4e", 0.2242, 0.2406, 0.7102], ["P", "4e", 0.2408, 0.7245, 0.9116], ["P", "4e", 0.4366, 0.5172, 0.1195], ["O", "4e", 0.2125, 0.0917, 0.1298], ["O", "4e", 0.2788, 0.55, 0.4502], ["N", "4e", 0.0142, 0.6997, 0.7992], ["N", "4e", 0.2295, 0.5822, 0.0029], ["N", "4e", 0.3243, 0.0239, 0.6971], ["N", "4e", 0.3911, 0.2046, 0.3381], ["N", "4e", 0.4478, 0.6889, 0.8898]], "relaxed_in": "r²SCAN", "starting_structure": "a calculated one from the Materials Project"}, "ground_state": {"method": "r²SCAN", "program": "our DFT code", "energy_above_hull_meV_per_atom": 0, "magnetic_order": "none"}, "notes_on_the_results": {"notes": ["Aligned by the mean electrostatic potential, HSE06's valence-band top lies 0.65 eV below r²SCAN's, and its conduction-band bottom 0.20 eV above r²SCAN's, whose gap is 4.77 eV with the supercell's settings. Unless it is said below, a deep level stays put while those edges move, so its depth changes by that edge's shift.", "The formation energies and levels are from single points in our DFT code with r²SCAN, at the same k-point, on the structures that VASP relaxed: the perfect cell's and the defect's at charges of +1, 0 and −1. The elements' energies are our DFT code's too, as the chemical potentials are. The structures, the spins, the orbitals that decide which states count and the relaxation that follows a capture are VASP's. So are r²SCAN's own gap and band edges above, and the energy by which the perfect crystal traps a carrier, which therefore compares only roughly with the energies here.", "The level (+1/−1) takes more than one electron at once (negative U), and there the charge 0 lies 0.13 eV higher.", "At a charge of +1, it has 1 P at 1.73 Å and 1 Mg at 2.23 Å, where O had 1 P at 1.57 Å and 1 Mg at 2.08 Å. At a charge of −1, it has 2 Mg at 1.93 to 1.99 Å and 1 Sr at 2.38 Å, where O had 1 P at 1.57 Å, 1 Mg at 2.08 Å and 1 Sr at 2.57 Å (of which 1 P is now 2.95 Å away), and lies 0.5 Å off the site, and one P atom has moved 0.9 Å away from the defect's site.", "At a charge of 0 the defect can capture an electron from the conduction-band bottom, which frees 2.84 eV. The atoms then move, by 2.2 amu^½ Å in mass-weighted distance, and give 1.39 eV to phonons, so the emission peaks at 1.45 eV. Of that relaxation, 0.27 eV is the correction for the cell's size, mostly for the ions' polarisation beyond it. The motion and its forces are only those within the cell. By the forces that set off that motion, the phonons' mean energy is 82 meV, and so the Huang–Rhys factor is 17. That makes the band 0.80 eV wide at half its height in the cold, and 0.83 eV at 300 K. The two states' parabolas cross 0.38 eV up, which is the classical barrier to capture without light. Any error in HSE06's gap passes into these energies. This capture is at the level (0/−1), 2.77 eV above the valence-band top and 2.84 eV below the conduction-band bottom. That isn't among the levels above, since the state at a charge of 0 misses being stable by 0.13 eV where it comes nearest. In that state, with one unpaired electron and 76% of the atoms' spin on one P and two N, it has 2 Mg at 1.96 to 2.03 Å and 1 Sr at 2.40 Å, where O had 1 P at 1.57 Å, 1 Mg at 2.08 Å and 1 Sr at 2.57 Å (of which 1 P is now 2.70 Å away), and lies 0.4 Å off the site, and one P atom has moved 0.8 Å away from the defect's site. Stiff modes rule the phonons' mean energy, so the Huang–Rhys factor is a lower bound. The electron is taken from its band's edge, though by this method it first traps itself in this crystal, by 0.66 eV, which would lower the zero-phonon line by as much. In our tests in GaN, this method's emission peaks were 0.15 to 0.9 eV too low.", "F₂, N₂ and O₂ are taken as no richer than at 1000 K and 1 bar, and all else is at 0 K. With the Fermi level less than 0.80 eV above the valence-band top, or less than 0.59 eV below the conduction-band bottom, its energy is below zero, so it would form until it had pushed the Fermi level back.", "Only the nearest neighbours are listed, so longer bonds may be left out. HSE06 often makes so wide a gap too narrow, by a few tenths of an eV or, in the widest, by over 2 eV, so levels may lie further from one edge or both than is given, and one just inside the true gap may be missed. The edges' error also passes into the formation energies of charged states, and of those with a shallow or localised carrier."]}, "run_times": {"this_property": ["Our DFT code, r²SCAN single point (48 atoms, 18 k-points): 12 s on 16 vCPUs (Intel Xeon).", "Our DFT code, HSE06 single point with band energies (48 atoms, 8 k-points, bands at 1 k-point): 92 s on 16 vCPUs (AMD EPYC).", "Our DFT code, r²SCAN single point with band energies (48 atoms, 36 k-points, bands at 4 k-points): 18 s on 16 vCPUs (Intel Xeon).", "Our DFT code, r²SCAN DFPT Γ-point phonons, permittivity and Born charges with their ground state (48 atoms, 18 k-points, further k-points of its own for the field's response): 2.3 min on 16 vCPUs (AMD EPYC).", "pydefect, finite-size charge corrections, 14 runs: 2 to 4 s each on 4 vCPUs (AMD EPYC), summing to 34 s.", "Our DFT code, r²SCAN single point, 4 runs (96 atoms, 1 k-point): from 25 s to 84 s (spin-polarised) on 4 vCPUs (Intel Xeon), summing to 3.3 min.", "Its runs, timed or not, include those on the perfect crystal, and any on an element, but not those behind its hull of competing phases."]}}